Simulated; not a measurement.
{"formula": "LaZrSn", "space_group": "P4/nmm", "property": "magnetic moments under pressure", "method": {"name": "r²SCAN, from cells of slightly less and more volume with the shape and atoms relaxed, at 0 K", "program": "dft", "known_error": "In our tests of r²SCAN on three strongly magnetic metals, the net moment's fall with pressure was within 12% of the measured one in two of them, but three times too small in YFe₂, and in 29 crystals whose d ln m/d ln V was 1 or more, another meta-GGA found no magnetic order in half, and typically differed by a factor of two in the rest."}, "notes": ["The values leave out spin–orbit coupling.", "The remaining notes are on the crystal's structure and ground state.", "r²SCAN can give a metal moments that are too large, or that the real one lacks, and can choose the wrong order."], "caution": "Some of these results are doubtful; see the notes after them.", "values": {"log_moment_slope_with_log_volume": null, "hydrostatic_bulk_modulus_GPa": 64.4}, "structure": {"origin_choice": 2, "cell": {"a": 4.492, "c": 8.738}, "sites": [["La", "2c", 0.25, 0.25, 0.3508], ["Zr", "2a", 0.75, 0.25, 0], ["Sn", "2c", 0.25, 0.25, 0.7581]], "relaxed_in": "r²SCAN", "starting_structure": "a calculated one from the Alexandria database"}, "ground_state": {"method": "r²SCAN", "program": "dft", "energy_above_hull_meV_per_atom": 19, "magnetic_order": "ferromagnetic"}, "notes_on_the_results": {"notes": ["With 2% less and more volume (steps of 0.02 in ln V), and the shape and atoms relaxed, in the same magnetic order, the pressure changes by +1.34 and −1.24 GPa, which is a bulk modulus of 64.4 GPa. Each 1% of volume changes a by 0.32% and c by 0.37%.", "The integral of the spin density's size, which is 0.47 μB per atom, changes by −1.75% when squeezed and by +0.84% when stretched. Those make no single slope, as where the spin state changes. The squeezed side alone gives a d ln m/d ln V of 0.87 and the stretched side 0.42, and neither counts as a result.", "Its elastic constants didn't settle whether the structure is mechanically stable, and these results are for it with its symmetry kept."]}, "run_times": {"this_property": ["r²SCAN relaxation in a fixed cell, 7 runs (6 atoms, 486 k-points, spin-polarised): from 10 s (3 steps) to 24 s (2 steps) on 16 vCPUs, summing to 1.9 min."]}}